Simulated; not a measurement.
{"material": "Ag(111) on Ga-ended Ti₂GaC(0001) (211 MAX structure)", "family": "metal films on conducting carbides and nitrides", "design": {"metal": "Ag(111)", "substrate": "Ti2GaC(0001):Ga"}, "interface": "Ag(111) on Ga-ended Ti₂GaC(0001) (211 MAX structure)", "metal_structure": "fcc", "model": "A clean film on a clean face, at 0 K. It is strained to a common cell with at least six of its atoms to a layer, and never to a smaller one or a multiple of that, even where the two lattices match, so it usually meets the face at many different sites. The work of adhesion is the work to part them, or twice the metal's surface energy if that is less. The contact angle follows from it by the Young–Dupré equation.", "method": "r²SCAN+rVV10 with PAW at 450 eV, in the DFT code. The learned potential PET-MAD searched for the face's reconstruction and the film's placing, and DFT relaxed the lowest that it found, with the ceramic's lower half held and the film's outer layers rigid. There is no dipole correction. Each material's crystal and surface energy, and an insulator's band edges, were calculated once beforehand, and aren't among this design's timed runs.", "check_against_measurements": {"summary": "The work of adhesion was compared with published wetting, mostly read at second hand (Samsonov 1980, Xiao 1996, Nicholas 1998, Frage 2002, and others). Nearly all is of liquid drops, whose works were divided by 0.78, the median ratio of the liquids' measured tensions to the calculated surface energies. Only six pairs on these crystals were scored, too few for a verdict. Changes between Ag, Cu, Co and Ni on TiN were 0.89 J/m² off, against 1.68 for predicting none. The one change of substrate was 2.7 J/m² off, against a single doubtful angle for Co on ZrN, so the least change is supported only for a change of metal. On TiN and TiC, Ag, Cu, Co and Sn came out 0.5 to 1.2 J/m² too high. Pairs that reacted in the laboratory or were disputed were left out, though some are allowed here, such as Co on TiC. The angle was not scored, and the height is unchecked. Those six are all on the rock salt structure. Two that were found later, Cu on Mo₂C and Ag on Ti₂SnC, were missed by 0.1 and 0.2 J/m². The second was calculated to wet fully, so its value is just twice silver's surface energy. The other structures are unchecked, as are films of Sb, Bi and compounds.", "properties": {"work of adhesion": {"bar": "missed, with an error in a change of 1.30 J/m² where at most 0.45 was allowed, on 4 independent changes where 8 were needed", "least_change_taken_as_resolved": "1.5 J/m²"}}}, "warnings": ["This face's ending names its highest atoms, or an ionic crystal's highest cation, which needn't make up its whole outer plane."], "work_of_adhesion_J_per_m2": 2.26, "work_to_part_J_per_m2": 2.26, "work_to_part_before_sides_relax_J_per_m2": 2.37, "work_to_part_by_PET_MAD_J_per_m2": 1.77, "given_back_as_sides_relax_J_per_m2": {"film": 0.05, "ceramic": 0.06}, "contact_angle_degrees": 35, "metal_surface_energy_J_per_m2": 1.24, "ceramic_surface_energy_mean_of_both_faces_J_per_m2": 2.48, "first_layer_above_highest_ceramic_atom_angstrom": 2.19, "first_layer_to_nearest_ceramic_atom": {"Ag–Ti": {"least_angstrom": 4.32, "mean_angstrom": 4.5, "film_atoms": 13, "film_atoms_near_the_least": 13, "near_means_within_angstrom": 0.35}, "Ag–C": {"least_angstrom": 5.56, "mean_angstrom": 5.65, "film_atoms": 13, "film_atoms_near_the_least": 13, "near_means_within_angstrom": 0.35}, "Ag–Ga": {"least_angstrom": 2.57, "mean_angstrom": 2.62, "film_atoms": 13, "film_atoms_near_the_least": 13, "near_means_within_angstrom": 0.35}}, "in_the_top_angstrom_of_a_cell_of_the_bare_face": "1 Ga", "area_angstrom2": 97.4, "film_principal_strains": [0.0206, 0.0206], "angle_as_laid_between_film_shortest_in_plane_bond_and_face_shortest_repeat_degrees": 16.1, "k_mesh": [3, 3, 1], "crystals": ["Ti₂GaC is indexed in P63/mmc, with a = 3.061 Å, c = 13.313 Å, as DFT relaxed it. It started from the Materials Project's entry mp-12537, which PET-MAD relaxed first."], "structure_relaxed_by_PET_MAD": {"cell_angstrom": [[-9.184, -5.302, 0.0], [0.0, -10.604, 0.0], [0.0, 0.0, 31.439]], "elements": ["Ti", "Ti", "Ti", "Ti", "Ti", "Ti", "Ti", "Ti", "Ti", "Ti", "Ti", "Ti", "C", "C", "C", "C", "C", "C", "C", "C", "C", "C", "C", "C", "Ti", "Ti", "Ti", "Ti", "Ti", "Ti", "Ti", "Ti", "Ti", "Ti", "Ti", "Ti", "Ga", "Ga", "Ga", "Ga", "Ga", "Ga", "Ga", "Ga", "Ga", "Ga", "Ga", "Ga", "Ti", "Ti", "Ti", "Ti", "Ti", "Ti", "Ti", "Ti", "Ti", "Ti", "Ti", "Ti", "C", "C", "C", "C", "C", "C", "C", "C", "C", "C", "C", "C", "Ti", "Ti", "Ti", "Ti", "Ti", "Ti", "Ti", "Ti", "Ti", "Ti", "Ti", "Ti", "Ga", "Ga", "Ga", "Ga", "Ga", "Ga", "Ga", "Ga", "Ga", "Ga", "Ga", "Ga", "Ag", "Ag", "Ag", "Ag", "Ag", "Ag", "Ag", "Ag", "Ag", "Ag", "Ag", "Ag", "Ag", "Ag", "Ag", "Ag", "Ag", "Ag", "Ag", "Ag", "Ag", "Ag", "Ag", "Ag", "Ag", "Ag", "Ag", "Ag", "Ag", "Ag", "Ag", "Ag", "Ag", "Ag", "Ag", "Ag", "Ag", "Ag", "Ag", "Ag", "Ag", "Ag", "Ag", "Ag", "Ag", "Ag", "Ag", "Ag", "Ag", "Ag", "Ag", "Ag"], "positions_angstrom": [[-6.123, -12.372, 5.5], [-4.592, -9.721, 5.5], [-6.123, -7.07, 5.5], [-1.531, -9.721, 5.5], [-3.062, -7.07, 5.5], [-4.592, -4.419, 5.5], [-0.001, -7.07, 5.5], [-1.531, -4.419, 5.5], [-3.062, -1.768, 5.5], [-7.654, -9.721, 5.5], [-0.001, -1.768, 5.5], [-7.654, -4.419, 5.5], [-7.654, -13.256, 6.615], [-6.124, -10.605, 6.615], [-7.654, -7.954, 6.615], [-3.062, -10.605, 6.615], [-4.593, -7.954, 6.615], [-6.124, -5.303, 6.615], [-1.532, -7.954, 6.615], [-3.062, -5.303, 6.615], [-4.593, -13.256, 6.615], [-0.001, -5.303, 6.615], [-1.532, -2.652, 6.615], [-0.001, -10.605, 6.615], [-7.654, -11.488, 7.781], [-6.124, -8.837, 7.781], [-7.654, -6.186, 7.781], [-3.062, -8.837, 7.781], [-4.593, -6.186, 7.781], [-6.124, -14.139, 7.781], [-1.532, -6.186, 7.781], [-3.062, -3.535, 7.781], [-4.593, -11.488, 7.781], [-0.001, -3.535, 7.781], [-1.532, -11.488, 7.781], [-0.001, -8.837, 7.781], [-6.122, -12.372, 9.956], [-4.592, -9.72, 9.956], [-6.122, -7.07, 9.956], [-1.531, -9.72, 9.956], [-3.061, -7.07, 9.956], [-4.592, -4.418, 9.956], [0.0, -7.07, 9.956], [-1.531, -4.418, 9.956], [-3.061, -1.767, 9.956], [-7.653, -9.72, 9.956], [0.0, -1.767, 9.956], [-7.653, -4.418, 9.956], [-7.66, -11.492, 12.131], [-6.113, -8.842, 12.132], [-7.639, -6.178, 12.14], [-3.063, -8.838, 12.144], [-4.588, -6.187, 12.15], [-6.122, -3.535, 12.149], [-1.543, -6.179, 12.14], [-3.06, -3.532, 12.149], [-4.589, -11.501, 12.14], [0.002, -3.525, 12.131], [-1.525, -0.884, 12.143], [0.001, -8.832, 12.142], [-7.671, -13.261, 13.298], [-6.131, -10.62, 13.273], [-7.635, -7.956, 13.272], [-3.062, -10.614, 13.281], [-4.577, -7.97, 13.3], [-6.124, -5.298, 13.304], [-1.536, -7.947, 13.28], [-3.063, -5.309, 13.305], [-4.582, -2.651, 13.305], [-9.19, -10.59, 13.272], [-1.522, -2.632, 13.298], [-9.172, -5.3, 13.28], [-6.151, -12.387, 14.418], [-4.612, -9.766, 14.423], [-6.093, -7.088, 14.42], [-1.529, -9.719, 14.414], [-3.05, -7.087, 14.463], [-4.59, -4.417, 14.429], [-9.212, -12.331, 14.421], [-1.529, -4.382, 14.419], [-3.047, -1.747, 14.462], [-7.654, -9.721, 14.412], [-9.131, -7.062, 14.422], [-7.67, -4.418, 14.459], [-7.66, -11.459, 16.613], [-6.172, -8.862, 16.615], [-7.371, -6.2, 16.634], [-3.137, -9.613, 16.655], [-4.637, -6.206, 16.632], [-6.116, -14.094, 16.633], [-1.673, -5.916, 16.639], [-3.029, -3.554, 16.63], [-4.743, -11.729, 16.632], [0.029, -3.55, 16.615], [-0.83, -11.169, 16.654], [-0.644, -8.377, 16.654], [-12.578, -21.566, 18.878], [-10.563, -19.609, 18.871], [-8.551, -17.564, 18.864], [-15.46, -20.781, 18.869], [-13.353, -18.682, 18.868], [-11.847, -24.344, 18.944], [-9.648, -22.489, 18.878], [-7.669, -20.342, 18.801], [-14.769, -23.505, 18.873], [-11.319, -16.663, 18.913], [-9.053, -25.34, 18.924], [-16.058, -28.52, 18.877], [-14.015, -26.275, 18.876], [-14.251, -21.969, 21.238], [-12.162, -19.922, 21.236], [-10.064, -17.913, 21.242], [-7.902, -15.907, 21.243], [-14.979, -19.139, 21.238], [-13.561, -24.795, 21.252], [-11.405, -22.76, 21.252], [-9.308, -20.751, 21.208], [-16.396, -24.026, 21.206], [-12.9, -27.671, 21.243], [-10.735, -25.654, 21.273], [-8.589, -23.633, 21.248], [-15.69, -26.859, 21.21], [-15.917, -22.387, 23.586], [-13.798, -20.348, 23.586], [-11.678, -18.308, 23.586], [-9.559, -16.269, 23.586], [-7.44, -14.23, 23.586], [-15.21, -25.242, 23.586], [-13.091, -23.203, 23.586], [-10.972, -21.163, 23.586], [-8.853, -19.124, 23.586], [-14.504, -28.097, 23.586], [-12.385, -26.058, 23.586], [-10.266, -24.018, 23.586], [-8.146, -21.979, 23.586], [-12.62, -21.571, 25.939], [-10.501, -19.532, 25.939], [-8.382, -17.493, 25.939], [-15.446, -20.755, 25.939], [-13.327, -18.716, 25.939], [-11.914, -24.426, 25.939], [-9.795, -22.387, 25.939], [-7.675, -20.348, 25.939], [-14.74, -23.61, 25.939], [-11.208, -16.677, 25.939], [-9.088, -25.242, 25.939], [-16.152, -28.505, 25.939], [-14.033, -26.465, 25.939]]}, "structure_relaxed_by_DFT": {"cell_angstrom": [[-9.184, -5.302, 0.0], [0.0, -10.604, 0.0], [0.0, 0.0, 31.439]], "elements": ["Ti", "Ti", "Ti", "Ti", "Ti", "Ti", "Ti", "Ti", "Ti", "Ti", "Ti", "Ti", "C", "C", "C", "C", "C", "C", "C", "C", "C", "C", "C", "C", "Ti", "Ti", "Ti", "Ti", "Ti", "Ti", "Ti", "Ti", "Ti", "Ti", "Ti", "Ti", "Ga", "Ga", "Ga", "Ga", "Ga", "Ga", "Ga", "Ga", "Ga", "Ga", "Ga", "Ga", "Ti", "Ti", "Ti", "Ti", "Ti", "Ti", "Ti", "Ti", "Ti", "Ti", "Ti", "Ti", "C", "C", "C", "C", "C", "C", "C", "C", "C", "C", "C", "C", "Ti", "Ti", "Ti", "Ti", "Ti", "Ti", "Ti", "Ti", "Ti", "Ti", "Ti", "Ti", "Ga", "Ga", "Ga", "Ga", "Ga", "Ga", "Ga", "Ga", "Ga", "Ga", "Ga", "Ga", "Ag", "Ag", "Ag", "Ag", "Ag", "Ag", "Ag", "Ag", "Ag", "Ag", "Ag", "Ag", "Ag", "Ag", "Ag", "Ag", "Ag", "Ag", "Ag", "Ag", "Ag", "Ag", "Ag", "Ag", "Ag", "Ag", "Ag", "Ag", "Ag", "Ag", "Ag", "Ag", "Ag", "Ag", "Ag", "Ag", "Ag", "Ag", "Ag", "Ag", "Ag", "Ag", "Ag", "Ag", "Ag", "Ag", "Ag", "Ag", "Ag", "Ag", "Ag", "Ag"], "positions_angstrom": [[-6.123, -12.372, 5.5], [-4.592, -9.721, 5.5], [-6.123, -7.07, 5.5], [-1.531, -9.721, 5.5], [-3.062, -7.07, 5.5], [-4.592, -4.419, 5.5], [-0.001, -7.07, 5.5], [-1.531, -4.419, 5.5], [-3.062, -1.768, 5.5], [-7.654, -9.721, 5.5], [-0.001, -1.768, 5.5], [-7.654, -4.419, 5.5], [-7.654, -13.256, 6.615], [-6.124, -10.605, 6.615], [-7.654, -7.954, 6.615], [-3.062, -10.605, 6.615], [-4.593, -7.954, 6.615], [-6.124, -5.303, 6.615], [-1.532, -7.954, 6.615], [-3.062, -5.303, 6.615], [-4.593, -13.256, 6.615], [-0.001, -5.303, 6.615], [-1.532, -2.652, 6.615], [-0.001, -10.605, 6.615], [-7.654, -11.488, 7.781], [-6.124, -8.837, 7.781], [-7.654, -6.186, 7.781], [-3.062, -8.837, 7.781], [-4.593, -6.186, 7.781], [-6.124, -14.139, 7.781], [-1.532, -6.186, 7.781], [-3.062, -3.535, 7.781], [-4.593, -11.488, 7.781], [-0.001, -3.535, 7.781], [-1.532, -11.488, 7.781], [-0.001, -8.837, 7.781], [-6.122, -12.372, 9.956], [-4.592, -9.72, 9.956], [-6.122, -7.07, 9.956], [-1.531, -9.72, 9.956], [-3.061, -7.07, 9.956], [-4.592, -4.418, 9.956], [0.0, -7.07, 9.956], [-1.531, -4.418, 9.956], [-3.061, -1.767, 9.956], [-7.653, -9.72, 9.956], [0.0, -1.767, 9.956], [-7.653, -4.418, 9.956], [-7.662, -11.492, 12.129], [-6.116, -8.844, 12.129], [-7.645, -6.177, 12.143], [-3.064, -8.843, 12.148], [-4.592, -6.19, 12.15], [-6.126, -3.535, 12.149], [-1.544, -6.184, 12.143], [-3.06, -3.533, 12.149], [-4.589, -11.501, 12.143], [0.0, -3.526, 12.129], [-1.526, -0.883, 12.148], [-0.004, -8.834, 12.148], [-7.67, -13.256, 13.29], [-6.132, -10.619, 13.261], [-7.639, -7.954, 13.261], [-3.061, -10.612, 13.28], [-4.584, -7.969, 13.29], [-6.13, -5.298, 13.298], [-1.539, -7.952, 13.28], [-3.063, -5.312, 13.297], [-4.585, -2.648, 13.298], [-9.192, -10.592, 13.26], [-1.523, -2.637, 13.29], [-9.179, -5.298, 13.28], [-6.148, -12.38, 14.421], [-4.618, -9.757, 14.419], [-6.106, -7.089, 14.421], [-1.531, -9.721, 14.425], [-3.06, -7.091, 14.459], [-4.592, -4.42, 14.422], [-9.203, -12.332, 14.419], [-1.526, -4.394, 14.421], [-3.045, -1.755, 14.458], [-7.655, -9.722, 14.402], [-9.141, -7.074, 14.42], [-7.672, -4.411, 14.458], [-7.703, -11.425, 16.565], [-6.163, -8.916, 16.567], [-7.388, -6.159, 16.608], [-3.182, -9.466, 16.616], [-4.626, -6.171, 16.58], [-6.084, -14.128, 16.581], [-1.696, -5.968, 16.609], [-3.063, -3.572, 16.58], [-4.703, -11.741, 16.609], [0.077, -3.529, 16.567], [-0.939, -11.284, 16.618], [-0.47, -8.424, 16.616], [-12.592, -21.585, 18.838], [-10.558, -19.671, 18.775], [-8.604, -17.599, 18.781], [-15.471, -20.749, 18.834], [-13.315, -18.688, 18.834], [-11.79, -24.297, 18.876], [-9.572, -22.518, 18.788], [-7.664, -20.336, 18.726], [-14.824, -23.466, 18.777], [-11.37, -16.635, 18.865], [-9.043, -25.398, 18.872], [-15.987, -28.479, 18.776], [-14.011, -26.196, 18.788], [-14.256, -21.966, 21.148], [-12.15, -19.928, 21.149], [-10.079, -17.913, 21.136], [-7.903, -15.922, 21.16], [-14.971, -19.125, 21.148], [-13.547, -24.768, 21.141], [-11.38, -22.752, 21.164], [-9.298, -20.756, 21.108], [-16.399, -24.022, 21.108], [-12.91, -27.652, 21.16], [-10.733, -25.646, 21.179], [-8.568, -23.642, 21.139], [-15.678, -26.845, 21.109], [-15.912, -22.381, 23.462], [-13.793, -20.342, 23.462], [-11.674, -18.302, 23.462], [-9.554, -16.263, 23.462], [-7.435, -14.224, 23.462], [-15.206, -25.236, 23.462], [-13.087, -23.196, 23.462], [-10.967, -21.157, 23.462], [-8.848, -19.118, 23.462], [-14.5, -28.091, 23.462], [-12.38, -26.052, 23.462], [-10.261, -24.012, 23.462], [-8.142, -21.973, 23.462], [-12.616, -21.565, 25.815], [-10.496, -19.526, 25.815], [-8.377, -17.486, 25.815], [-15.442, -20.749, 25.815], [-13.322, -18.71, 25.815], [-11.909, -24.42, 25.815], [-9.79, -22.381, 25.815], [-7.671, -20.342, 25.815], [-14.735, -23.604, 25.815], [-11.203, -16.671, 25.815], [-9.084, -25.236, 25.815], [-16.148, -28.499, 25.815], [-14.029, -26.459, 25.815]]}, "run_times": ["search of a film's placings with PET-MAD (148 atoms): 75 s on 16 vCPUs (Intel Xeon).", "r²SCAN+rVV10 relaxation of a slab, 5 runs (52 to 148 atoms): 56 to 1,252 s each on 16 vCPUs (AMD EPYC, Intel Xeon)."]}